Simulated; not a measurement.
{"formula": "HgB4O7", "space_group": "Pmn2_1", "property": "large polarons", "method": {"name": "r²SCAN, by Fröhlich's model and Feynman's solution of it, from the band masses, the Born charges and the vibrations at Γ", "program": "dft", "known_error": "In our tests on six simple semiconductors and halides, the electrons' coupling lay within 20% of the value that follows from measurements in five (listed by Devreese, arXiv:cond-mat/0004497) and was half of it in CuCl (whose measured phonon we took from memory), and holes, edges of d or f bands and compounds of Pb, Bi or Po weren't tested."}, "notes": ["Spin–orbit coupling is left out. Where an edge is made of the levels of Hg, other than s levels, it can change that carrier's mass severalfold, and the other values change with the mass.", "Masses are in electron masses, at the polar phonons' energy from each band edge, and α is the Fröhlich coupling. The model leaves out short-range forces, which can trap a carrier whatever its α.", "Here k is in the reciprocal vectors of the cell that is given.", "The remaining notes are on the crystal's structure and ground state.", "The measured crystal that matches it was made under high pressure, and may be only metastable at normal pressure.", "A real form can lie above another if it is made at high pressure or temperature. DFT can also misrank two forms, as r²SCAN puts rutile above anatase, and hcp Co above bcc.", "The gap in r²SCAN is typically 20 to 30% too narrow, by our tests."], "structure": {"cell": {"a": 10.678, "b": 4.39, "c": 4.193}, "sites": [["Hg", "2a", 0, 0.1805, 0], ["B", "4b", 0.1204, 0.6734, 0.4933], ["B", "4b", 0.249, 0.8258, 0.9717], ["O", "2a", 0, 0.7742, 0.3846], ["O", "4b", 0.1343, 0.7287, 0.8321], ["O", "4b", 0.1398, 0.3535, 0.4192], ["O", "4b", 0.2227, 0.8646, 0.3283]], "relaxed_in": "r²SCAN", "starting_structure": "a measured one from the Crystallography Open Database"}, "values": {"electron_frohlich_coupling": 2.6, "electron_polaron_binding_meV": 152, "electron_polaron_mass_m_e": 1.3, "hole_frohlich_coupling": 6.66, "hole_polaron_binding_meV": null, "hole_polaron_mass_m_e": null, "mean_longitudinal_polar_phonon_meV": 57}, "ground_state": {"method": "r²SCAN", "program": "dft", "energy_above_hull_meV_per_atom": 34, "magnetic_order": "none"}, "notes_on_the_results": {"notes": ["ε∞ is 3.98 and ε₀ is 13.1, and 1/ε∞ − 1/ε₀, as a mean over directions, is 0.175. The longitudinal polar modes that screen most lie between 17 and 157 meV. One mean stands for them only roughly.", "Electrons, at Γ: the conductivity mass is 0.75, and α uses ⟨√m⟩² = 0.71. Summed over the polar modes, α is 2.60, and with a mean phonon of 57 meV the length √(ħ/2mω) is 9.8 Å. The polaron is bound by 152 meV, and its mass is 1.3.", "Holes, at the zone-boundary point k = (0.5, 0.5, 0.5): the conductivity mass is 4.0, and α uses ⟨√m⟩² = 4.7, over 2 bands. Summed over the polar modes, α is 6.66, and with a mean phonon of 57 meV the length √(ħ/2mω) is 3.8 Å. The polaron is bound by 434 meV, and its mass is 86. With the band's anisotropy, the coupling adds to the polaron's mass, to first order, as α = 8.76 would in a round band. The bands' mixing, which is left out, would make the polaron heavier. By direction and band, the masses run from about 1.5 to 39 or more, so one mass stands for them only roughly. The polaron's binding and mass count as no value, since so strongly coupled a carrier may well trap itself and hop, which a large polaron's model doesn't describe.", "Each band within 0.12 eV of an edge is calculated out to 0.4 Å⁻¹ from it, and interpolated smoothly between the calculated directions. The conductivity mass is from the carriers' mean squared speed in those bands, by Boltzmann's weights. Their kT is set to two fifths of the phonons' energy, so that a parabolic band's current would be carried at that energy.", "For the coupling and the range of masses, a band is taken as a parabola in each direction, which understates α and the polaron's mass where it flattens further out. Where it doesn't reach the phonons' energy, the parabola is fitted where it comes nearest to that, and is rough. In the coupling, a split-off band counts by its Boltzmann factor at 300 K, or is left out if it's over 0.04 eV away and flat in some direction. A polaron's mass is the conductivity mass times the factor that Feynman's whole solution gives for the ellipsoid that best fits its band.", "The remaining notes are on the crystal's structure and ground state.", "The crystal lies 34 meV per atom above another structure of this formula, one from the Materials Project in space group Pbca."]}, "run_times": {"this_property": ["r²SCAN DFPT Γ-point phonons, permittivity and Born charges with their ground state (24 atoms, 80 k-points, further k-points of its own for the field's response): 72 s on 16 vCPUs (AMD EPYC).", "r²SCAN single point with band energies, 2 runs (24 atoms, 60 k-points, bands at 56 k-points): 10 to 13 s each on 16 vCPUs (AMD EPYC).", "Together these used 25 vCPU-minutes."]}}